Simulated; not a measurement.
{"formula": "SrF2", "space_group": "Fm-3m", "property": "sound speeds, the Debye temperature, and rough estimates of the thermal conductivity", "method": {"name": "Christoffel's equation for sound, starting from the crystal as relaxed in AM05", "program": "VASP 6.6.1", "run_in": "AM05", "by_quantity": ["Debye temperature, longitudinal speed of sound, transverse speed of sound: AM05, from the elastic constants"], "in_general": "The elastic constants, from strained cells in the ground state's own method, give the speeds and the Debye temperature. Cahill's model gives the conductivity of a glass, and Slack's formula a rough one for the crystal, with no scattering calculated and the anharmonicity guessed from Poisson's ratio. In our test on 51 measured crystals, with r²SCAN's elastic constants, Slack's was typically off by a factor of 2.6, either way. The ground state's own program gives the stresses. Our own scripts fit the elastic constants to them, and apply the published formulas."}, "values": {"longitudinal_sound_speed_of_a_polycrystal_in_km/s": 5.16, "shear_sound_speed_of_a_polycrystal_in_km/s": 2.83, "Debye_mean_of_the_sound_speeds_in_km/s": 3.15, "highest_sound_speed_in_any_direction_in_km/s": 5.32, "lowest_sound_speed_in_any_direction_in_km/s": 2.69, "acoustic_impedance_of_a_polycrystal_in_MRayl": 22.1, "Debye_temperature_from_the_elastic_constants_in_K": 371, "least_lattice_thermal_conductivity_at_300_K_by_Cahill's_model_in_W/(m_K)": 0.85, "lattice_thermal_conductivity_at_300_K_by_Slack's_formula_in_W/(m_K)": 9.6}, "structure": {"cell": {"a": 5.795}, "sites": [["Sr", "4a", 0, 0, 0], ["F", "8c", 0.25, 0.25, 0.25]], "relaxed_in": "AM05", "starting_structure": "a measured one from the Crystallography Open Database"}, "notes_on_the_results": {"notes": ["Sound, from the elastic constants by VASP's AM05: in a polycrystal 5.16 km/s lengthwise and 2.83 in shear, from a bulk modulus of 68.3 GPa, a shear modulus of 34.3 GPa and a density of 4.29 g/cm³. Its acoustic impedance is 22.1 MRayl.", "The three waves' speeds in km/s are 5.32, 2.69 and 2.69 along a. Over all directions they range from 2.69 to 5.32.", "Debye temperature: 371 K, from a mean speed of 3.15 km/s, which is over the single crystal's directions and weights the slowest waves most.", "Cahill's model gives 0.85 W/(m K) at 300 K for the conductivity that its lattice would have as a glass, which is roughly the least that it could have.", "Slack's formula gives 9.6 W/(m K) at 300 K, for 3 atoms in the primitive cell and a Grüneisen parameter of 1.68, which is only guessed from Poisson's ratio, 0.28. No scattering of phonons was calculated."]}, "run_times": {"this_calculation": ["The learned potential PET-OMat, finite-difference Hessian to precondition DFT's relaxation, 2 runs (3 atoms): 8 s each on 4 vCPUs (AMD EPYC).", "VASP, AM05 relaxation in a fixed cell for the elastic constants, 2 runs (3 atoms, 7×7×7 k-mesh): 31 s (2 steps) and 47 s (3 steps) on 16 vCPUs (AMD EPYC).", "Together these used 22 vCPU-minutes."]}}